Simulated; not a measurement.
{"material": "monolayer BiOCl on Bi(01-12)", "family": "contacts to monolayer semiconductors", "design": {"channel": "BiOCl", "contact": "Bi", "face": "(01-12)"}, "system": "monolayer BiOCl on Bi(01-12)", "channel": "BiOCl", "contact": "Bi", "contact_structure": "arsenic type", "contact_face": "(01-12)", "method": "One unstrained sheet on a slab of the contact, relaxed in r²SCAN+rVV10 by our DFT code, with 0.1 eV of Gaussian smearing, from a structure that the learned potential PET-MAD had chosen and relaxed. The Fermi level and the electrostatic potential are from r²SCAN+rVV10 single points in our DFT code. The work of separation is from r²SCAN+rVV10 single points on the whole and its two parts, in our DFT code. The free sheet's HSE06 band edges, from our DFT code, with spin–orbit shifts from HSE06 runs with and without the coupling in our DFT code, are placed by the electrostatic potential at the sheet's innermost atoms. The values are the cells' weighted mean. The sheet can shift the work function even of this contact's underside, so that is taken from a single point on each bare slab, with the contact's atoms left in place, in r²SCAN+rVV10 in our DFT code. The change in the vacuum level is counted from that bare underside too, so it includes any change that the sheet makes by moving the contact's top atoms. The check against measurements used spin–orbit shifts from r²SCAN+rVV10 in VASP, and wasn't repeated with the shifts that are used here.", "check_against_measurements": {"summary": "Against published spectra of 18 monolayers on clean conductors (such as those of Bruix et al.), hole barriers were 0.20 eV off (root mean square, and 0.64 at worst), and the change from one channel to another 0.13 eV off, while three monolayer transistors' electron barriers (Xing et al. and Liu et al.) were 0.16 to 0.63 eV under the calculated ones. The change from one contact to another is much less sure: in those spectra it was 0.23 eV off, no better than predicting no change (0.20), and in devices, mostly of thicker flakes that were calculated as one sheet, it was 0.34 eV off against 0.42, a gain that rests on one laboratory's series, with only 5 of 14 large calculated changes measured at half their size or more. One more measured contact gave no result, as its relaxation didn't settle. A later comparison, with one spectrum each of MoSSe, WSSe, PtTe₂, phosphorene, arsenene and PbI₂ (such as that of Sakano et al.), was worse: their hole barriers were 0.38 eV off (0.73 for phosphorene), and a change of channel 0.41 eV, against 0.73 for predicting none. Beyond those, only the dichalcogenides of Mo and W, PtSe₂, InSe and GaSe were compared. The other properties, the metallic compounds and most of the other contacts weren't.", "properties": {"electron barrier": {"bar": "missed, with an error of 0.23 eV in a change of contact in spectra, against 0.20 for predicting no change, though it met the bar in devices and, over all the spectra, for a change of channel", "least_change_taken_as_resolved": "0.45 eV"}, "hole barrier": {"bar": "missed, with an error of 0.23 eV in a change of contact in spectra, against 0.20 for predicting no change, though it met the bar in devices and, over all the spectra, for a change of channel", "least_change_taken_as_resolved": "0.45 eV"}}, "failed": {"a barrier's change between two contacts, against spectra": "an error in a change of 0.23 eV, against a bar of 0.40 and 0.20 for predicting no change, though it beat that against devices"}}, "limits": "This is an ideal, clean and static contact to an undoped sheet, unlike a metal that is evaporated straight onto one. The free sheet's edges are moved rigidly, which leaves out the contact's screening of the gap and the mixing of their states. Barriers read from transistors can be far lower. Only pure Fe, Co and Ni have spin, and no charge density wave is looked for, though a contact's free top layer can relax into one. A thin slab's work function and the change in its vacuum level swing with its thickness, and the sheet can settle differently on each slab. Here the two slabs' changes are 0.18 eV apart (4.2% of the work function).", "caution": "Some of these results are doubtful; see the notes after them.", "definitions": "The electron barrier is the sheet's conduction edge less the Fermi level, and the hole barrier the Fermi level less its valence edge. The spacing is between the two facing planes of atoms. The work of separation parts the two without letting either relax.", "free_sheet": {"structure": "matlockite type", "lattice_A": [3.851, 3.851], "ionisation_energy_eV": 8.152, "electron_affinity_eV": 4.731}, "values": {"electron_barrier_eV": -0.331, "hole_barrier_eV": 3.753, "work_function_of_slab_underside_eV": 4.181, "vacuum_level_change_on_adding_sheet_eV": 0.252, "rigid_work_of_separation_J_per_m2": 0.248, "spacing_between_outer_planes_A": 3.337}, "cells": [{"contact_thickness": "6 planes", "contact_strains": [0.0242, -0.0332], "area_A2": 192.84, "weight": 0.5, "values": {"electron_barrier_eV": -0.32, "hole_barrier_eV": 3.741, "work_function_of_slab_underside_eV": 4.279, "vacuum_level_change_on_adding_sheet_eV": 0.163, "rigid_work_of_separation_J_per_m2": 0.244, "spacing_between_outer_planes_A": 3.439}, "largest_force_eV_per_A": 0.02, "structure_from_learned_potential": {"cell_A": [[-11.554, -7.703, 0.0], [7.703, -11.554, 0.0], [0.0, 0.0, 29.192]], "symbols": ["Bi", "Cl", "Bi", "O", "O", "Cl", "Bi", "Cl", "Bi", "O", "O", "Cl", "Bi", "Cl", "Bi", "O", "O", "Cl", "Bi", "Cl", "Bi", "O", "O", "Cl", "Bi", "Cl", "Bi", "O", "O", "Cl", "Bi", "Cl", "Bi", "O", "O", "Cl", "Bi", "Cl", "Bi", "O", "O", "Cl", "Bi", "Cl", "Bi", "O", "O", "Cl", "Bi", "Cl", "Bi", "O", "O", "Cl", "Bi", "Cl", "Bi", "O", "O", "Cl", "Bi", "Cl", "Bi", "O", "O", "Cl", "Bi", "Cl", "Bi", "O", "O", "Cl", "Bi", "Cl", "Bi", "O", "O", "Cl", "Bi", "Bi", "Bi", "Bi", "Bi", "Bi", "Bi", "Bi", "Bi", "Bi", "Bi", "Bi", "Bi", "Bi", "Bi", "Bi", "Bi", "Bi", "Bi", "Bi", "Bi", "Bi", "Bi", "Bi", "Bi", "Bi", "Bi", "Bi", "Bi", "Bi", "Bi", "Bi", "Bi", "Bi", "Bi", "Bi", "Bi", "Bi", "Bi", "Bi", "Bi", "Bi", "Bi", "Bi", "Bi", "Bi", "Bi", "Bi", "Bi", "Bi", "Bi", "Bi", "Bi", "Bi"], "positions_A": [[-17.346, -18.55, 20.797], [-15.417, -16.626, 22.19], [-15.424, -16.628, 18.274], [-17.344, -16.626, 19.52], [-15.418, -18.552, 19.521], [-17.359, -18.559, 16.79], [-17.346, -14.7, 20.798], [-15.417, -12.774, 22.19], [-15.421, -12.777, 18.274], [-17.341, -12.774, 19.522], [-15.418, -14.701, 19.522], [-17.347, -14.701, 16.807], [-13.493, -22.404, 20.801], [-11.564, -20.479, 22.19], [-11.568, -20.481, 18.286], [-13.492, -20.477, 19.525], [-11.565, -22.402, 19.526], [-13.481, -22.399, 16.795], [-13.495, -18.55, 20.804], [-11.567, -16.625, 22.192], [-11.569, -16.624, 18.29], [-13.494, -16.626, 19.527], [-11.564, -18.552, 19.531], [-13.49, -18.549, 16.819], [-13.495, -14.699, 20.804], [-11.566, -12.77, 22.191], [-11.57, -12.77, 18.281], [-13.493, -12.774, 19.526], [-11.566, -14.698, 19.529], [-13.486, -14.716, 16.813], [-13.492, -10.846, 20.802], [-11.565, -8.92, 22.189], [-11.567, -8.92, 18.271], [-13.492, -8.92, 19.522], [-11.568, -10.844, 19.523], [-13.487, -10.844, 16.792], [-9.64, -22.404, 20.801], [-7.711, -20.477, 22.19], [-7.712, -20.482, 18.276], [-9.636, -20.477, 19.526], [-7.712, -22.403, 19.522], [-9.629, -22.414, 16.821], [-9.638, -18.551, 20.805], [-7.71, -16.623, 22.19], [-7.714, -16.625, 18.282], [-9.639, -16.624, 19.53], [-7.714, -18.549, 19.523], [-9.639, -18.555, 16.805], [-9.639, -14.695, 20.805], [-7.712, -12.772, 22.189], [-7.718, -12.768, 18.275], [-9.642, -12.771, 19.525], [-7.716, -14.695, 19.524], [-9.649, -14.692, 16.803], [-9.64, -10.843, 20.8], [-7.714, -8.922, 22.189], [-7.716, -8.919, 18.264], [-9.641, -8.92, 19.521], [-7.716, -10.846, 19.521], [-9.65, -10.837, 16.821], [-9.64, -6.996, 20.796], [-7.712, -5.071, 22.189], [-7.715, -5.073, 18.267], [-9.638, -5.07, 19.521], [-7.713, -6.996, 19.52], [-9.628, -7.001, 16.808], [-5.786, -18.548, 20.798], [-3.86, -16.623, 22.188], [-3.858, -16.626, 18.268], [-5.786, -16.622, 19.521], [-3.862, -18.547, 19.52], [-5.788, -18.53, 16.81], [-5.788, -14.696, 20.797], [-3.863, -12.774, 22.189], [-3.862, -12.774, 18.272], [-5.789, -12.772, 19.518], [-3.86, -14.698, 19.519], [-5.787, -14.705, 16.82], [-2.424, -13.03, 13.575], [-4.973, -9.166, 13.594], [-7.57, -5.319, 13.611], [1.43, -10.465, 13.552], [-1.138, -6.601, 13.552], [-3.705, -2.755, 13.579], [5.287, -7.897, 13.561], [2.732, -4.038, 13.58], [0.154, -0.198, 13.592], [-4.153, -6.25, 13.417], [0.984, -13.965, 13.404], [-1.583, -10.11, 13.411], [-0.284, -3.694, 13.422], [4.849, -11.405, 13.413], [2.274, -7.545, 13.425], [-7.981, -8.825, 13.435], [-2.873, -16.54, 13.428], [-5.433, -12.678, 13.409], [-5.638, -12.406, 10.278], [-8.205, -8.554, 10.278], [-3.07, -16.257, 10.278], [-1.786, -9.838, 10.278], [-4.354, -5.987, 10.278], [0.782, -13.69, 10.278], [2.066, -7.271, 10.278], [-0.502, -3.419, 10.278], [4.633, -11.122, 10.278], [-7.386, -5.61, 10.395], [-2.251, -13.313, 10.395], [-4.818, -9.462, 10.395], [-3.535, -3.043, 10.395], [1.601, -10.746, 10.395], [-0.967, -6.894, 10.395], [0.317, -0.475, 10.395], [5.452, -8.178, 10.395], [2.884, -4.327, 10.395], [2.847, -4.271, 7.218], [0.279, -0.419, 7.218], [5.415, -8.122, 7.218], [-4.856, -9.406, 7.218], [-7.424, -5.554, 7.218], [-2.288, -13.257, 7.218], [-1.004, -6.838, 7.218], [-3.572, -2.987, 7.218], [1.563, -10.69, 7.218], [-2.753, -16.732, 7.0], [-5.321, -12.881, 7.0], [-7.888, -9.03, 7.0], [1.098, -14.165, 7.0], [-1.469, -10.313, 7.0], [-4.037, -6.462, 7.0], [4.95, -11.597, 7.0], [2.382, -7.746, 7.0], [-0.185, -3.894, 7.0]]}, "structure_after_dft": {"cell_A": [[-11.554, -7.703, 0.0], [7.703, -11.554, 0.0], [0.0, 0.0, 29.192]], "symbols": ["Bi", "Cl", "Bi", "O", "O", "Cl", "Bi", "Cl", "Bi", "O", "O", "Cl", "Bi", "Cl", "Bi", "O", "O", "Cl", "Bi", "Cl", "Bi", "O", "O", "Cl", "Bi", "Cl", "Bi", "O", "O", "Cl", "Bi", "Cl", "Bi", "O", "O", "Cl", "Bi", "Cl", "Bi", "O", "O", "Cl", "Bi", "Cl", "Bi", "O", "O", "Cl", "Bi", "Cl", "Bi", "O", "O", "Cl", "Bi", "Cl", "Bi", "O", "O", "Cl", "Bi", "Cl", "Bi", "O", "O", "Cl", "Bi", "Cl", "Bi", "O", "O", "Cl", "Bi", "Cl", "Bi", "O", "O", "Cl", "Bi", "Bi", "Bi", "Bi", "Bi", "Bi", "Bi", "Bi", "Bi", "Bi", "Bi", "Bi", "Bi", "Bi", "Bi", "Bi", "Bi", "Bi", "Bi", "Bi", "Bi", "Bi", "Bi", "Bi", "Bi", "Bi", "Bi", "Bi", "Bi", "Bi", "Bi", "Bi", "Bi", "Bi", "Bi", "Bi", "Bi", "Bi", "Bi", "Bi", "Bi", "Bi", "Bi", "Bi", "Bi", "Bi", "Bi", "Bi", "Bi", "Bi", "Bi", "Bi", "Bi", "Bi"], "positions_A": [[-17.345, -18.55, 20.805], [-15.42, -16.628, 22.19], [-15.422, -16.627, 18.275], [-17.346, -16.627, 19.534], [-15.42, -18.554, 19.538], [-17.351, -18.564, 16.873], [-17.346, -14.701, 20.803], [-15.419, -12.776, 22.19], [-15.42, -12.775, 18.278], [-17.343, -12.776, 19.536], [-15.42, -14.703, 19.536], [-17.351, -14.701, 16.876], [-13.491, -22.405, 20.805], [-11.564, -20.479, 22.191], [-11.567, -20.482, 18.282], [-13.49, -20.479, 19.538], [-11.565, -22.404, 19.536], [-13.484, -22.406, 16.874], [-13.494, -18.553, 20.807], [-11.568, -16.627, 22.192], [-11.569, -16.625, 18.285], [-13.494, -16.628, 19.539], [-11.565, -18.554, 19.54], [-13.494, -18.552, 16.894], [-13.494, -14.7, 20.806], [-11.569, -12.773, 22.191], [-11.568, -12.77, 18.278], [-13.494, -12.775, 19.539], [-11.568, -14.702, 19.54], [-13.499, -14.719, 16.897], [-13.492, -10.848, 20.806], [-11.566, -8.92, 22.19], [-11.565, -8.922, 18.272], [-13.492, -8.921, 19.538], [-11.569, -10.846, 19.536], [-13.487, -10.848, 16.874], [-9.641, -22.405, 20.805], [-7.713, -20.477, 22.191], [-7.712, -20.478, 18.277], [-9.637, -20.478, 19.539], [-7.713, -22.404, 19.537], [-9.631, -22.41, 16.894], [-9.64, -18.552, 20.808], [-7.714, -16.623, 22.191], [-7.712, -16.625, 18.282], [-9.641, -16.624, 19.541], [-7.713, -18.549, 19.539], [-9.625, -18.558, 16.895], [-9.641, -14.698, 20.808], [-7.717, -12.772, 22.191], [-7.714, -12.77, 18.279], [-9.646, -12.772, 19.538], [-7.717, -14.696, 19.54], [-9.652, -14.691, 16.881], [-9.641, -10.846, 20.804], [-7.717, -8.923, 22.19], [-7.716, -8.919, 18.268], [-9.642, -8.921, 19.535], [-7.717, -10.848, 19.536], [-9.658, -10.835, 16.892], [-9.64, -6.997, 20.803], [-7.713, -5.072, 22.19], [-7.715, -5.075, 18.265], [-9.638, -5.071, 19.534], [-7.715, -6.998, 19.533], [-9.628, -6.999, 16.878], [-5.787, -18.551, 20.806], [-3.862, -16.624, 22.19], [-3.86, -16.625, 18.276], [-5.788, -16.622, 19.539], [-3.863, -18.548, 19.536], [-5.792, -18.53, 16.886], [-5.789, -14.698, 20.806], [-3.864, -12.774, 22.19], [-3.864, -12.775, 18.274], [-5.791, -12.773, 19.537], [-3.861, -14.699, 19.538], [-5.784, -14.692, 16.898], [-2.398, -13.104, 13.447], [-4.947, -9.243, 13.457], [-7.535, -5.402, 13.477], [1.449, -10.542, 13.42], [-1.091, -6.674, 13.428], [-3.686, -2.84, 13.449], [5.311, -7.988, 13.434], [2.765, -4.119, 13.441], [0.172, -0.275, 13.461], [-4.108, -6.34, 13.403], [1.004, -14.052, 13.392], [-1.554, -10.19, 13.385], [-0.249, -3.775, 13.407], [4.861, -11.496, 13.394], [2.308, -7.635, 13.386], [-7.958, -8.913, 13.422], [-2.84, -16.626, 13.41], [-5.399, -12.774, 13.4], [-5.638, -12.406, 10.28], [-8.205, -8.554, 10.28], [-3.07, -16.257, 10.28], [-1.786, -9.838, 10.28], [-4.354, -5.987, 10.28], [0.782, -13.69, 10.28], [2.066, -7.271, 10.28], [-0.502, -3.419, 10.28], [4.633, -11.122, 10.28], [-7.386, -5.61, 10.295], [-2.251, -13.313, 10.295], [-4.818, -9.462, 10.295], [-3.535, -3.043, 10.295], [1.601, -10.746, 10.295], [-0.967, -6.894, 10.295], [0.317, -0.475, 10.295], [5.452, -8.178, 10.295], [2.884, -4.327, 10.295], [2.847, -4.271, 7.143], [0.279, -0.419, 7.143], [5.415, -8.122, 7.143], [-4.856, -9.406, 7.143], [-7.424, -5.554, 7.143], [-2.288, -13.257, 7.143], [-1.004, -6.838, 7.143], [-3.572, -2.987, 7.143], [1.563, -10.69, 7.143], [-2.753, -16.732, 7.142], [-5.321, -12.881, 7.142], [-7.888, -9.03, 7.142], [1.098, -14.165, 7.142], [-1.469, -10.313, 7.142], [-4.037, -6.462, 7.142], [4.95, -11.597, 7.142], [2.382, -7.746, 7.142], [-0.185, -3.894, 7.142]]}}, {"contact_thickness": "8 planes", "contact_strains": [0.0242, -0.0332], "area_A2": 192.84, "weight": 0.5, "values": {"electron_barrier_eV": -0.343, "hole_barrier_eV": 3.764, "work_function_of_slab_underside_eV": 4.083, "vacuum_level_change_on_adding_sheet_eV": 0.341, "rigid_work_of_separation_J_per_m2": 0.253, "spacing_between_outer_planes_A": 3.235}, "largest_force_eV_per_A": 0.015, "structure_from_learned_potential": {"cell_A": [[-11.554, -7.703, 0.0], [7.703, -11.554, 0.0], [0.0, 0.0, 32.305]], "symbols": ["Bi", "Cl", "Bi", "O", "O", "Cl", "Bi", "Cl", "Bi", "O", "O", "Cl", "Bi", "Cl", "Bi", "O", "O", "Cl", "Bi", "Cl", "Bi", "O", "O", "Cl", "Bi", "Cl", "Bi", "O", "O", "Cl", "Bi", "Cl", "Bi", "O", "O", "Cl", "Bi", "Cl", "Bi", "O", "O", "Cl", "Bi", "Cl", "Bi", "O", "O", "Cl", "Bi", "Cl", "Bi", "O", "O", "Cl", "Bi", "Cl", "Bi", "O", "O", "Cl", "Bi", "Cl", "Bi", "O", "O", "Cl", "Bi", "Cl", "Bi", "O", "O", "Cl", "Bi", "Cl", "Bi", "O", "O", "Cl", "Bi", "Bi", "Bi", "Bi", "Bi", "Bi", "Bi", "Bi", "Bi", "Bi", "Bi", "Bi", "Bi", "Bi", "Bi", "Bi", "Bi", "Bi", "Bi", "Bi", "Bi", "Bi", "Bi", "Bi", "Bi", "Bi", "Bi", "Bi", "Bi", "Bi", "Bi", "Bi", "Bi", "Bi", "Bi", "Bi", "Bi", "Bi", "Bi", "Bi", "Bi", "Bi", "Bi", "Bi", "Bi", "Bi", "Bi", "Bi", "Bi", "Bi", "Bi", "Bi", "Bi", "Bi", "Bi", "Bi", "Bi", "Bi", "Bi", "Bi", "Bi", "Bi", "Bi", "Bi", "Bi", "Bi", "Bi", "Bi", "Bi", "Bi", "Bi", "Bi"], "positions_A": [[-10.064, -28.364, 23.915], [-8.135, -26.435, 25.302], [-8.138, -26.438, 21.384], [-10.061, -26.438, 22.635], [-8.139, -28.361, 22.637], [-10.064, -28.367, 19.921], [-10.059, -24.512, 23.911], [-8.131, -22.584, 25.299], [-8.135, -22.588, 21.377], [-10.057, -22.583, 22.633], [-8.135, -24.509, 22.629], [-10.056, -24.496, 19.915], [-6.209, -32.216, 23.921], [-4.281, -30.287, 25.303], [-4.288, -30.288, 21.391], [-6.213, -30.289, 22.642], [-4.284, -32.211, 22.639], [-6.217, -32.211, 19.938], [-6.211, -28.358, 23.914], [-4.285, -26.437, 25.3], [-4.29, -26.438, 21.376], [-6.213, -26.436, 22.63], [-4.288, -28.362, 22.633], [-6.231, -28.35, 19.926], [-6.209, -24.509, 23.905], [-4.282, -22.588, 25.298], [-4.284, -22.589, 21.373], [-6.208, -22.586, 22.626], [-4.286, -24.513, 22.625], [-6.21, -24.507, 19.903], [-6.209, -20.664, 23.906], [-4.281, -18.74, 25.3], [-4.283, -18.74, 21.385], [-6.207, -18.737, 22.629], [-4.281, -20.664, 22.628], [-6.194, -20.662, 19.907], [-2.354, -32.211, 23.91], [-0.43, -30.29, 25.299], [-0.431, -30.291, 21.38], [-2.358, -30.287, 22.63], [-0.429, -32.212, 22.628], [-2.346, -32.202, 19.927], [-2.36, -28.363, 23.908], [-0.436, -26.442, 25.301], [-0.436, -26.441, 21.384], [-2.362, -26.44, 22.628], [-0.432, -28.366, 22.63], [-2.376, -28.367, 19.914], [-2.363, -24.515, 23.906], [-0.435, -22.59, 25.302], [-0.439, -22.591, 21.384], [-2.359, -22.59, 22.628], [-0.435, -24.517, 22.632], [-2.367, -24.523, 19.904], [-2.36, -20.664, 23.909], [-0.43, -18.737, 25.302], [-0.432, -18.741, 21.387], [-2.354, -18.738, 22.635], [-0.432, -20.664, 22.632], [-2.349, -20.676, 19.907], [-2.356, -16.812, 23.915], [-0.427, -14.883, 25.303], [-0.43, -14.884, 21.396], [-2.356, -14.883, 22.643], [-0.429, -16.809, 22.635], [-2.344, -16.817, 19.948], [1.491, -28.369, 23.912], [3.42, -26.443, 25.304], [3.415, -26.442, 21.402], [1.49, -26.442, 22.638], [3.421, -28.368, 22.638], [1.502, -28.37, 19.914], [1.487, -24.514, 23.917], [3.417, -22.586, 25.305], [3.415, -22.587, 21.401], [1.49, -22.589, 22.64], [3.418, -24.515, 22.645], [1.485, -24.528, 19.945], [-2.418, -13.05, 16.6], [-4.991, -9.2, 16.599], [-7.557, -5.344, 16.602], [1.437, -10.478, 16.599], [-1.141, -6.626, 16.615], [-3.705, -2.775, 16.613], [5.285, -7.914, 16.602], [2.71, -4.063, 16.614], [0.146, -0.211, 16.614], [-4.176, -6.243, 16.682], [0.957, -13.941, 16.673], [-1.605, -10.086, 16.678], [-0.324, -3.674, 16.683], [4.809, -11.378, 16.68], [2.242, -7.527, 16.678], [-8.023, -8.81, 16.675], [-2.894, -16.507, 16.667], [-5.462, -12.655, 16.668], [-5.638, -12.406, 13.653], [-8.205, -8.554, 13.653], [-3.07, -16.257, 13.653], [-1.786, -9.838, 13.653], [-4.354, -5.987, 13.653], [0.782, -13.69, 13.653], [2.066, -7.271, 13.653], [-0.502, -3.419, 13.653], [4.633, -11.122, 13.653], [-7.386, -5.61, 13.582], [-2.251, -13.313, 13.582], [-4.818, -9.462, 13.582], [-3.535, -3.043, 13.582], [1.601, -10.746, 13.582], [-0.967, -6.894, 13.582], [0.317, -0.475, 13.582], [5.452, -8.178, 13.582], [2.884, -4.327, 13.582], [2.847, -4.271, 10.037], [0.279, -0.419, 10.037], [5.415, -8.122, 10.037], [-4.856, -9.406, 10.037], [-7.424, -5.554, 10.037], [-2.288, -13.257, 10.037], [-1.004, -6.838, 10.037], [-3.572, -2.987, 10.037], [1.563, -10.69, 10.037], [-2.753, -16.732, 10.07], [-5.321, -12.881, 10.07], [-7.888, -9.03, 10.07], [1.098, -14.165, 10.07], [-1.469, -10.313, 10.07], [-4.037, -6.462, 10.07], [4.95, -11.597, 10.07], [2.382, -7.746, 10.07], [-0.185, -3.894, 10.07], [-0.223, -3.838, 7.05], [4.912, -11.541, 7.05], [2.345, -7.69, 7.05], [-7.926, -8.974, 7.05], [-2.79, -16.676, 7.05], [-5.358, -12.825, 7.05], [-4.074, -6.406, 7.05], [1.061, -14.109, 7.05], [-1.507, -10.257, 7.05], [5.732, -8.597, 7.0], [3.164, -4.746, 7.0], [0.596, -0.894, 7.0], [-1.971, -13.733, 7.0], [-4.539, -9.881, 7.0], [-7.107, -6.03, 7.0], [1.88, -11.165, 7.0], [-0.688, -7.313, 7.0], [-3.255, -3.462, 7.0]]}, "structure_after_dft": {"cell_A": [[-11.554, -7.703, 0.0], [7.703, -11.554, 0.0], [0.0, 0.0, 32.305]], "symbols": ["Bi", "Cl", "Bi", "O", "O", "Cl", "Bi", "Cl", "Bi", "O", "O", "Cl", "Bi", "Cl", "Bi", "O", "O", "Cl", "Bi", "Cl", "Bi", "O", "O", "Cl", "Bi", "Cl", "Bi", "O", "O", "Cl", "Bi", "Cl", "Bi", "O", "O", "Cl", "Bi", "Cl", "Bi", "O", "O", "Cl", "Bi", "Cl", "Bi", "O", "O", "Cl", "Bi", "Cl", "Bi", "O", "O", "Cl", "Bi", "Cl", "Bi", "O", "O", "Cl", "Bi", "Cl", "Bi", "O", "O", "Cl", "Bi", "Cl", "Bi", "O", "O", "Cl", "Bi", "Cl", "Bi", "O", "O", "Cl", "Bi", "Bi", "Bi", "Bi", "Bi", "Bi", "Bi", "Bi", "Bi", "Bi", "Bi", "Bi", "Bi", "Bi", "Bi", "Bi", "Bi", "Bi", "Bi", "Bi", "Bi", "Bi", "Bi", "Bi", "Bi", "Bi", "Bi", "Bi", "Bi", "Bi", "Bi", "Bi", "Bi", "Bi", "Bi", "Bi", "Bi", "Bi", "Bi", "Bi", "Bi", "Bi", "Bi", "Bi", "Bi", "Bi", "Bi", "Bi", "Bi", "Bi", "Bi", "Bi", "Bi", "Bi", "Bi", "Bi", "Bi", "Bi", "Bi", "Bi", "Bi", "Bi", "Bi", "Bi", "Bi", "Bi", "Bi", "Bi", "Bi", "Bi", "Bi", "Bi"], "positions_A": [[-10.065, -28.366, 23.933], [-8.138, -26.439, 25.315], [-8.139, -26.439, 21.393], [-10.064, -26.44, 22.666], [-8.143, -28.366, 22.662], [-10.039, -28.378, 20.007], [-10.06, -24.515, 23.933], [-8.136, -22.584, 25.315], [-8.133, -22.59, 21.404], [-10.062, -22.585, 22.664], [-8.139, -24.508, 22.661], [-10.08, -24.502, 19.99], [-6.212, -32.217, 23.935], [-4.288, -30.288, 25.315], [-4.286, -30.29, 21.405], [-6.22, -30.292, 22.666], [-4.288, -32.211, 22.666], [-6.215, -32.224, 19.986], [-6.215, -28.364, 23.93], [-4.292, -26.442, 25.315], [-4.289, -26.437, 21.404], [-6.216, -26.436, 22.66], [-4.292, -28.365, 22.664], [-6.25, -28.333, 20.034], [-6.212, -24.513, 23.927], [-4.287, -22.591, 25.314], [-4.287, -22.59, 21.382], [-6.212, -22.589, 22.657], [-4.287, -24.518, 22.657], [-6.207, -24.503, 19.995], [-6.209, -20.666, 23.929], [-4.281, -18.74, 25.316], [-4.285, -18.745, 21.407], [-6.205, -18.738, 22.663], [-4.283, -20.666, 22.66], [-6.194, -20.69, 20.008], [-2.359, -32.216, 23.931], [-0.435, -30.294, 25.316], [-0.435, -30.291, 21.401], [-2.361, -30.288, 22.661], [-0.43, -32.215, 22.662], [-2.338, -32.169, 20.04], [-2.362, -28.365, 23.932], [-0.438, -26.443, 25.316], [-0.438, -26.443, 21.4], [-2.366, -26.444, 22.661], [-0.435, -28.37, 22.666], [-2.382, -28.395, 20.008], [-2.365, -24.516, 23.929], [-0.435, -22.596, 25.316], [-0.442, -22.592, 21.406], [-2.359, -22.592, 22.66], [-0.442, -24.52, 22.663], [-2.356, -24.522, 19.991], [-2.361, -20.668, 23.931], [-0.435, -18.738, 25.316], [-0.431, -18.739, 21.406], [-2.357, -18.743, 22.666], [-0.434, -20.668, 22.664], [-2.375, -20.668, 19.992], [-2.358, -16.814, 23.933], [-0.432, -14.884, 25.316], [-0.432, -14.886, 21.409], [-2.355, -14.884, 22.668], [-0.428, -16.812, 22.665], [-2.324, -16.828, 20.075], [1.49, -28.37, 23.934], [3.418, -26.444, 25.317], [3.414, -26.444, 21.413], [1.489, -26.448, 22.665], [3.418, -28.367, 22.667], [1.506, -28.354, 19.986], [1.488, -24.517, 23.932], [3.411, -22.59, 25.316], [3.415, -22.586, 21.411], [1.488, -22.592, 22.667], [3.416, -24.521, 22.668], [1.452, -24.541, 20.062], [-2.415, -13.044, 16.356], [-5.006, -9.186, 16.371], [-7.581, -5.349, 16.369], [1.435, -10.47, 16.37], [-1.157, -6.62, 16.385], [-3.716, -2.764, 16.384], [5.272, -7.896, 16.367], [2.692, -4.056, 16.381], [0.127, -0.206, 16.38], [-4.181, -6.257, 16.797], [0.947, -13.978, 16.77], [-1.588, -10.115, 16.773], [-0.331, -3.686, 16.805], [4.8, -11.378, 16.783], [2.248, -7.529, 16.784], [-8.031, -8.82, 16.782], [-2.915, -16.516, 16.752], [-5.436, -12.657, 16.756], [-5.638, -12.406, 13.752], [-8.205, -8.554, 13.752], [-3.07, -16.257, 13.752], [-1.786, -9.838, 13.752], [-4.354, -5.987, 13.752], [0.782, -13.69, 13.752], [2.066, -7.271, 13.752], [-0.502, -3.419, 13.752], [4.633, -11.122, 13.752], [-7.386, -5.61, 13.341], [-2.251, -13.313, 13.341], [-4.818, -9.462, 13.341], [-3.535, -3.043, 13.341], [1.601, -10.746, 13.341], [-0.967, -6.894, 13.341], [0.317, -0.475, 13.341], [5.452, -8.178, 13.341], [2.884, -4.327, 13.341], [2.847, -4.271, 9.826], [0.279, -0.419, 9.826], [5.415, -8.122, 9.826], [-4.856, -9.406, 9.826], [-7.424, -5.554, 9.826], [-2.288, -13.257, 9.826], [-1.004, -6.838, 9.826], [-3.572, -2.987, 9.826], [1.563, -10.69, 9.826], [-2.753, -16.732, 10.264], [-5.321, -12.881, 10.264], [-7.888, -9.03, 10.264], [1.098, -14.165, 10.264], [-1.469, -10.313, 10.264], [-4.037, -6.462, 10.264], [4.95, -11.597, 10.264], [2.382, -7.746, 10.264], [-0.185, -3.894, 10.264], [-0.223, -3.838, 7.244], [4.912, -11.541, 7.244], [2.345, -7.69, 7.244], [-7.926, -8.974, 7.244], [-2.79, -16.676, 7.244], [-5.358, -12.825, 7.244], [-4.074, -6.406, 7.244], [1.061, -14.109, 7.244], [-1.507, -10.257, 7.244], [5.732, -8.597, 6.79], [3.164, -4.746, 6.79], [0.596, -0.894, 6.79], [-1.971, -13.733, 6.79], [-4.539, -9.881, 6.79], [-7.107, -6.03, 6.79], [1.88, -11.165, 6.79], [-0.688, -7.313, 6.79], [-3.255, -3.462, 6.79]]}}], "notes_on_the_results": {"notes": ["in the first cell, the slab no longer has its crystal's structure, since two of its planes that were built 0.21 Å apart are now nearly level (0.01 Å apart)", "in the second cell, the slab no longer has its crystal's structure, since two of its planes that were built 0.21 Å apart have changed places, and lie 0.44 Å apart", "in the slab's own method the sheet's conduction edge lies at −0.12 eV from the Fermi level, so with 0.1 eV of smearing electrons enter that band and hold the Fermi level there; the electron barrier uses HSE06's edge with its spin–orbit shift, which lies at −0.21 eV from that one", "a negative electron barrier means that there is none, and its size is overstated, by up to 0.21 eV, since in the slab's own method, which has no spin–orbit coupling, that band begins to fill so much later"]}, "run_times": ["starting structure from the learned potential PET-MAD, 2 runs (132 to 150 atoms): 50 to 63 s each on 16 vCPUs (AMD EPYC).", "r²SCAN+rVV10 relaxation in our DFT code, 2 runs (132 to 150 atoms): 1,479 to 2,360 s each on 60 vCPUs (AMD EPYC, Intel Xeon).", "r²SCAN+rVV10 single point in our DFT code, 2 runs (132 to 150 atoms): 227 to 231 s each on 60 vCPUs (AMD EPYC).", "r²SCAN+rVV10 single points on the whole and its two parts in our DFT code, 2 runs (132 to 150 atoms): 335 to 589 s each on 60 vCPUs (AMD EPYC, Intel Xeon).", "single point in r²SCAN+rVV10, in our DFT code, 2 runs (54 to 72 atoms): 54 to 132 s each on 16 vCPUs (AMD EPYC, Intel Xeon).", "HSE06 run on the free sheet of BiOCl for its spin–orbit shifts, without the coupling, started from r²SCAN, in our DFT code (6 atoms): 737 s on 16 vCPUs (Intel Xeon).", "HSE06 run on the free sheet of BiOCl for its spin–orbit shifts, with the coupling, started from r²SCAN, in our DFT code (6 atoms): 1,462 s on 16 vCPUs (Intel Xeon)."]}